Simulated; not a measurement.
{"formula": "CrBr3", "space_group": "R-3", "property": "the optical frequencies, with the atoms that move in each", "method": {"name": "lattice dynamics at Γ, starting from the crystal as relaxed in PBE+D3", "program": "our DFT code", "run_in": "PBE+D3", "as_run": ["Our DFT code calculated the vibrations at Γ by perturbation theory in PBE+D3, for the relaxed crystal, in its magnetic order."], "in_general": "The harmonic frequencies at the zone centre of the primitive cell are calculated in the ground state's own method and magnetic order, for a metal or an insulator. They leave out the longitudinal shift, anharmonicity and the rest of the zone, so they can't show that a crystal is stable. Against 15 or more crystals' measurements, r²SCAN's and HSE06's highest frequency was typically 2 or 3% off, more if soft. Our DFT code gives the force constants, or VASP the forces on displaced atoms, from which our own scripts take them. The scripts impose the crystal's symmetry and the acoustic sum rule, and find the modes.", "caveats": ["It is sometimes given in P3, a subgroup of this structure's R-3."]}, "notes": ["Our DFT code calculated the vibrations at Γ by perturbation theory in PBE+D3, for the relaxed crystal, in its magnetic order."], "caution": "Some of these results are doubtful; see the notes after them.", "structure": {"cell": {"a": 6.305, "c": 18.2}, "sites": [["Cr", "6c", 0, 0, 0.1664], ["Br", "18f", -0.0177, 0.3165, 0.088]], "relaxed_in": "PBE+D3", "starting_structure": "a measured one from the Crystallography Open Database"}, "values": {"lowest_optical_vibration_at_Γ_in_cm⁻¹": 71, "highest_vibration_at_Γ_without_the_longitudinal_shift_in_cm⁻¹": 295}, "notes_on_the_results": {"notes": ["Optical vibrations at Γ in cm⁻¹, each with the element that has the largest share of its kinetic energy: 71 (×2, 100% Br), 83 (97% Br), 104 (100% Br), 110 (×2, 96% Br), 116 (75% Br), 137 (×2, 86% Br), 145 (×2, 98% Br), 153 (×2, 100% Br), 177 (100% Br), 178 (100% Br), 231 (75% Cr), 248 (×2, 78% Cr), 271 (×2, 84% Cr), 295 (79% Cr). In a polar crystal these are the transverse frequencies.", "Each element's frequency in cm⁻¹, if one of its atoms moved in every primitive cell, all in step, with the other atoms held, as a root mean square over sites and directions: Cr 238 and Br 135. The root mean square of all the frequencies at Γ, with the three acoustic ones as zero, is 166 cm⁻¹."], "on_the_method": {"caveats": ["D3's coefficients change steeply with this crystal's size, which may have given it a false cell, energy, modulus or magnetic order."]}}, "run_times": {"this_calculation": ["Our DFT code, PBE+D3 DFPT Γ-point phonons with their ground state (8 atoms, 100 k-points, spin-polarised): 24 s on 16 vCPUs (AMD EPYC)."]}}